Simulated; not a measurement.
{"formula": "MnNi4Cu3", "space_group": "P2/c", "property": "electric field gradients and quadrupole couplings", "method": {"name": "r²SCAN", "program": "our DFT code", "known_error": "In our tests on 74 crystals, none a known magnet or with a U, 83 quadrupole couplings lay typically 10% from the measured ones, but small ones can be far off, and in four salts with nearly degenerate d orbitals Fe's Mössbauer splittings were mostly 1.6 to 3 times too large."}, "notes": ["The gradients are for atoms at rest. Vzz is the tensor's principal value of largest size. A coupling is the size of eQVzz/h, for the isotope's tabulated quadrupole moment Q (Stone, IAEA, INDC(NDS)-0833, 2021). A site's number counts its element's sites in the structure's order.", "The gradients are those of the magnetic state, whose order, uneven filling of the orbitals or slight distortion can give a site a gradient or an asymmetry that the structure's symmetry forbids. Where it makes a site's atoms differ, the largest is given. An NQR line leaves out the hyperfine field of that order, which would split it.", "The remaining notes are on the crystal's structure and ground state.", "r²SCAN can give a metal moments that are too large, or that the real one lacks, and can choose the wrong order."], "caution": "Some of these results are doubtful; see the notes after them.", "values": {"sites": {"Mn": {"Vzz_1e21_V_per_m2": 0.77, "asymmetry": 0.15, "isotope": "55Mn", "quadrupole_coupling_size_MHz": 6.17, "highest_NQR_line_MHz": 1.84}, "Ni1": {"Vzz_1e21_V_per_m2": -1.45, "asymmetry": 0.36, "isotope": "61Ni", "quadrupole_coupling_size_MHz": 5.67, "highest_NQR_line_MHz": 2.89}, "Ni2": {"Vzz_1e21_V_per_m2": 1.88, "asymmetry": 0.57, "isotope": "61Ni", "quadrupole_coupling_size_MHz": 7.37, "highest_NQR_line_MHz": 3.88}, "Ni3": {"Vzz_1e21_V_per_m2": -2.03, "asymmetry": 0.65, "isotope": "61Ni", "quadrupole_coupling_size_MHz": 7.94, "highest_NQR_line_MHz": 4.24}, "Cu1": {"Vzz_1e21_V_per_m2": -0.52, "asymmetry": 0.58, "Vzz_axis": "along b (towards a neighbouring Ni)", "isotope": "63Cu", "quadrupole_coupling_size_MHz": 2.74, "highest_NQR_line_MHz": 1.45}, "Cu2": {"Vzz_1e21_V_per_m2": 1.04, "asymmetry": 0.82, "Vzz_axis": "along its bonds to Cu and Mn", "isotope": "63Cu", "quadrupole_coupling_size_MHz": 5.52, "highest_NQR_line_MHz": 3.06}}}, "structure": {"cell": {"a": 4.35, "b": 5.03, "c": 8.326, "beta": 99.99}, "sites": [["Mn", "2e", 0, 0.1347, 0.25], ["Ni", "2e", 0, 0.6263, 0.25], ["Ni", "2f", 0.5, 0.3793, 0.25], ["Ni", "4g", 0.2488, 0.3842, 0.5013], ["Cu", "2f", 0.5, 0.8677, 0.25], ["Cu", "4g", 0.2555, 0.1275, 1.0003]], "relaxed_in": "r²SCAN", "starting_structure": "a calculated one from the Alexandria database"}, "ground_state": {"method": "r²SCAN", "program": "our DFT code", "energy_above_hull_meV_per_atom": 89, "magnetic_order": "ferromagnetic"}, "notes_on_the_results": {"notes": ["By Löwdin's projections, Cu1's d orbitals hold 9.75 electrons, and dxy + dx²−y² − (dxz + dyz)/2 − dz² is +0.01, with z along the axis of Vzz; Cu2's d orbitals hold 9.75 electrons, and dxy + dx²−y² − (dxz + dyz)/2 − dz² is +0.01, with z along the axis of Vzz. These counts move charge from anions to cations, so they compare only between sites with like neighbours, and to about 0.03 electron. A positive imbalance makes Vzz more positive, but uneven p orbitals, which aren't counted, often outweigh it.", "The gradient at Ni1, Ni2 and Ni3 is less sure than the known error says. In our repeats of gradients over 0.3 × 10²¹ V/m² that passed our other checks, our DFT code's and VASP's sizes differed by over a quarter at 17 of 48 sites of Ni and 12 of 44 of Ir, against 4% of all others.", "At Mn, Ni1, Ni2 and Ni3, a coarser mesh of k-points may change the gradient by up to a quarter, or by 0.04 × 10²¹ V/m² where it is small.", "Where the asymmetry is near 1, Vzz's sign and axis say little."]}, "run_times": {"this_property": ["Our DFT code, r²SCAN single point with electric field gradients, 2 runs (16 atoms, spin-polarised): 2.8 min (504 k-points) and 5.9 min (1,056 k-points) on 16 vCPUs (Intel Xeon).", "Our DFT code, r²SCAN single point (16 atoms, 504 k-points, spin-polarised): 3.6 min on 16 vCPUs (Intel Xeon).", "Together these used 3.3 vCPU-hours."]}}